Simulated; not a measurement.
{"material": "Ruddlesden–Popper Sr₅Ti₄O₁₃ with 1 La for Sr and 1 Na for Sr in 2 formula units, in the lowest arrangement found, stress-free", "wanted": "its permittivity, soft modes and gap, as a capacitor's dielectric", "series": ["Ruddlesden–Popper Sr₅Ti₄O₁₃ with 1 La for Sr in 2 formula units, made neutral, in the lowest arrangement found, stress-free: what makes it neutral changes", "Ruddlesden–Popper Sr₅Ti₄O₁₃ with n times 1 La for Sr and 1 Na for Sr, in the lowest arrangement found, stress-free: the share changes"], "method": "Plane-wave PAW DFT in VASP 6.6.1 (a patched build, r10 and r13), at 0 K and without spin, in a neutral periodic cell, Sr₈LaNaTi₈O₂₆. It has a cutoff of 600 eV, mostly the GW potentials, a correction for Pulay stress, and 16 k-points, moved a quarter of a step off Γ. The learned potential PET-MAD relaxed all 23 distinct arrangements of the added and missing atoms. It then searched for distortions from 197 shaken starts, and PBEsol relaxed its lowest 7 minima and went on from the lowest. The arrangements had two searches, of which the second and longer favoured symmetric ones, and replaced the first only if PBEsol put it 3 meV per formula unit lower. Each functional relaxed the atoms and the lattice itself, and went on downhill wherever a vibration at Γ was unstable, alone or with a strain, whose stiffness was taken from the learned potential. So only distortions with this cell's period were tried. Force constants are by central differences: along all 129 directions in PBEsol, and along the soft and polar ones (30 in r²SCAN+rVV10 and 28 in the LDA) in the others, with PBEsol's between the rest. Optical permittivities and Born charges are by perturbation theory, which VASP doesn't have for meta-GGAs. So each permittivity that is labelled r²SCAN+rVV10 has that functional's structure and forces, but PBEsol's optical part and Born charges on that structure. For fields of 1 MV/cm, the atoms are relaxed at fixed strain under the field's forces on their zero-field Born charges, with the symmetry that the field leaves. Gaps are on a finer mesh through Γ. A hybrid's is for the r²SCAN+rVV10 structure, as PBEsol's gap there plus the hybrid's change from it on a coarse mesh. The dielectric-dependent hybrid is PBE0 with its share of exact exchange set to 1 over PBEsol's mean optical permittivity there. In r²SCAN+rVV10 the force on an atom of Na has a numerical ripple as it crosses the real-space grid. That was measured by sliding the whole crystal rigidly, at one k-point, and taken off the force constants, though some of it remains in the structure and in the values in a field. ", "definitions": "Permittivities are relative and at fixed strain, for one domain with classical ions at 0 K, and have no part from moving walls, hopping defects or carriers. a, b and c are the conventional axes of the ideal Ruddlesden–Popper structure, as this cell deforms them. Where it shears them, values along a, b and c are along the three perpendicular directions that lie nearest to them. A mean is a third of the trace. A numerical range is for every force constant being 0.1 eV/Å² stiffer or softer, and a permittivity is given as over a value where a direction that carries a dipole is too flat to resolve. The permittivity between two fields is the change in electric displacement over the change in field, each applied to the relaxed cell. An axis's soft mode is the lowest transverse vibration that gives at least a tenth of the ions' permittivity along it, or else the one that gives most. Where several give about a tenth, a slight change in the forces can change which that is. A negative frequency is an imaginary one. A polar distortion is one that allows a polarisation which the ions on their ideal sites wouldn't, and may be only a dopant's off-centring. Shifts are from the nearest ideal sites, less the anions' mean shift. Their polarisation has no part from the electrons, and includes that of the atoms that move around a dopant or vacancy, which isn't ferroelectricity. Space groups hold within 0.012 Å, and coordinations are Hoppe's effective ones. A cell's framework is the bonds of the cations on Ti's sites, up to 1.3 times each one's mean length. The cell counts as its phase while it keeps most of the ideal framework's bonds, gains few others, and keeps roughly its shape, so it may be tilted, distorted, or rebuilt around a dopant.", "known_errors": ["Against measurements, where the first method is judged by marks that were set beforehand. In these checks alone, a cell with any polar distortion counts as having a 1/ε of 0, since none of the measured crystals is ferroelectric.", "1/ε of titanates and KTaO₃ at room temperature, in r²SCAN+rVV10, PBEsol and the LDA: 5 values are off by a mean 46%, 61% and 32%, or with signs −43%, −61% and −12% (mark 20%). That misses. Scored again afterwards, with each polar cell's own permittivity: 5 values are off by a mean 36%, 42% and 32%, or with signs −33%, −41% and −12%.", "1/ε of rutile, titanates and BaZrO₃ under 50 K, in r²SCAN+rVV10, PBEsol and the LDA: 6 values are off by a mean 32%, 49% and 31%, or with signs −27%, −49% and −2.7% (mark 20%). That misses.", "1/ε between undoped oxides or their axes, in r²SCAN+rVV10, PBEsol and the LDA: 20 changes are off by 23%, 24% and 26% of their mean size (mark 50%); the sign is right in 20, 20 and 20 of 20 (mark 80%). That passes. Scored again afterwards, with each polar cell's own permittivity: 20 changes are off by 24%, 26% and 26% of their mean size; the sign is right in 20, 19 and 20 of 20.", "1/ε with doping or alloying, in rutile, perovskites and MgO, where Al in rutile has only a sign, in r²SCAN+rVV10, PBEsol and the LDA: 7 changes are off by 132%, 122% and 136% of their mean size (mark 50%); the sign is right in 8, 5 and 7 of 10 (mark 80%). That misses. Scored again afterwards, with each polar cell's own permittivity: 7 changes are off by 62%, 72% and 63% of their mean size; the sign is right in 8, 6 and 7 of 10.", "Whether a crystal, alloy or strained film is ferroelectric when cold, in r²SCAN+rVV10, PBEsol and the LDA: it's right in 17, 15 and 17 of 19 (mark 80%). That passes.", "SrTiO₃'s permittivity between ±1 MV/cm at room temperature, from a fit that is probably extrapolated, and which of two directions in rutile a field lowers more, in r²SCAN+rVV10, PBEsol and the LDA: 1 value is off by 39%, 54% and 17%, or with signs 39%, 54% and 17% (mark 30%); the sign is right in 1, 1 and 1 of 1 (mark 100%). That misses.", "Undoped oxides' soft modes at room temperature, in r²SCAN+rVV10, PBEsol and the LDA: 11 values are off by a mean 17%, 27% and 15%, or with signs −14%, −27% and −9% (mark 15%). That misses.", "Undoped oxides' lattice constants at room temperature, in r²SCAN+rVV10, PBEsol and the LDA: 12 values are off by a mean 0.2%, 0.3% and 1.2%, or with signs −0.2%, −0.3% and −1.2% (mark 0.5%). That passes.", "Undoped oxides' optical permittivity, which for the first method is PBEsol's on its structure, in r²SCAN+rVV10, PBEsol and the LDA: 7 values are off by a mean 15%, 16% and 15%, or with signs 15%, 16% and 15% (mark 10%). That misses.", "Undoped oxides' gaps, mostly optical ones, in HSE06, the dielectric-dependent hybrid, r²SCAN+rVV10, PBEsol and the LDA: 18 values are off by a mean 8%, 6%, 29%, 42% and 40%, or with signs −2.6%, 3.0%, −29%, −42% and −40% (mark 10%); 11 changes are off by 38%, 20%, 38%, 48% and 43% of their mean size (mark 50%); the sign is right in 10, 11, 10, 9 and 10 of 11 (mark 80%). That passes.", "A ferroelectric cell's permittivity is that of one frozen domain. So a dopant or strain that makes it more polar can lower it here, and yet raise it at room temperature, by bringing the Curie point nearer. No such permittivity has a check against measurements.", "A finer k-mesh moved a soft mode's force constant by up to 0.1 eV/Å² in rutile, anatase and SrTiO₃, which is about 3% of a permittivity of 100, and 30% of one of 1,000. Equivalent axes can differ by as much. Four cases were repeated whole on finer meshes, which moved their gaps by under 1%.", "In the first 63 repeats in Quantum ESPRESSO, with other potentials, PBEsol's 1/ε differed by a median 3%. Soft crystals differed more: KTaO₃'s permittivity was about 330 here and 2,500 there, and BaO's 109 and 75.", "A doped cell is one arrangement, and not an average over them. So the arrangement, and the cell's shape, can decide the sign of a change, and of a trend with the share.", "The learned potential slightly favours polar forms. Of the first 135 cells that were searched again from another seed, two ended lower, by 1 and 4 meV per formula unit. "], "doubts": ["Some of these results are doubtful; see the notes after them."], "static_permittivity_along_a_b_c": {"r²SCAN+rVV10": [183, 223, 28.1], "PBEsol": [486, 295, 29.9], "LDA": [195, 151, 27.7]}, "mean_static_permittivity": {"r²SCAN+rVV10": 145, "PBEsol": 270, "LDA": 125}, "principal_static_permittivities": {"r²SCAN+rVV10": [28.1, 183, 223], "PBEsol": [29.9, 241, 540], "LDA": [27.7, 150, 196]}, "optical_permittivity_along_a_b_c": {"PBEsol on the r²SCAN+rVV10 structure": [5.76, 5.76, 5.32], "PBEsol": [5.75, 5.74, 5.33], "LDA": [5.78, 5.78, 5.37]}, "along a (the most polarisable axis in PBEsol)": {"static_permittivity's_numerical_range": {"r²SCAN+rVV10": [153, "no upper bound"], "PBEsol": [238, "no upper bound"], "LDA": [133, "no upper bound"]}, "permittivity_between_fields_of_±1_MV_per_cm": {"r²SCAN+rVV10": 126, "PBEsol": 153, "LDA": 117}, "polarisation_gained_in_each_field_uC_per_cm2": {"r²SCAN+rVV10": [11.13, 11.04], "PBEsol": [12.58, 14.36], "LDA": [10.27, 10.27]}, "energy_stored_in_each_field_J_per_cm3": {"r²SCAN+rVV10": [4.77, 4.74], "PBEsol": [4.61, 4.52], "LDA": [4.4, 4.4]}}, "soft_mode_along_a_b_c_per_cm": {"r²SCAN+rVV10": [35, 57, 132], "PBEsol": [20, 20, 339], "LDA": [19, 98, 138]}, "its_share_of_the_ions'_permittivity": {"r²SCAN+rVV10": [0.11, 0.23, 0.16], "PBEsol": [0.64, 0.19, 0.4], "LDA": [0.3, 0.24, 0.17]}, "the_cell's_lowest_and_highest_optical_vibration_per_cm": {"PBEsol": [20, 820]}, "gap_eV": {"r²SCAN+rVV10": 2.12, "PBEsol": 1.73, "LDA": 1.7, "HSE06": 3.23, "dielectric-dependent hybrid": 3.31}, "dielectric-dependent_hybrid's_share_of_exact_exchange": 0.178, "space_group": {"r²SCAN+rVV10": "P1, with a polar distortion", "PBEsol": "P1, with a polar distortion", "LDA": "C2, whose arrangement is itself polar"}, "a_b_c_A": {"r²SCAN+rVV10": [3.874, 3.874, 36.092], "PBEsol": [3.867, 3.868, 36.02], "LDA": [3.831, 3.831, 35.684]}, "angles_deg": {"r²SCAN+rVV10": [90.0, 90.0, 90.0], "PBEsol": [90.0, 90.0, 90.0], "LDA": [90.0, 90.0, 90.0]}, "volume_per_formula_unit_A3": {"r²SCAN+rVV10": 270.8, "PBEsol": 269.39, "LDA": 261.81}, "mean_polar_shift_of_Ti_along_a_b_c_A": {"r²SCAN+rVV10": [0.0, 0.0, 0.049], "PBEsol": [0.004, 0.009, 0.05], "LDA": [0.0, 0.0, 0.046]}, "polarisation_of_the_ions'_shifts_by_formal_charges_uC_per_cm2": {"r²SCAN+rVV10": 6.2, "PBEsol": 6.7, "LDA": 6.2}, "mean_angle_at_the_anions_that_join_octahedra_deg": {"r²SCAN+rVV10": 170.9, "PBEsol": 169.6, "LDA": 170.1}, "what_explains_them_in_r²SCAN+rVV10": {"by_element": {"Sr": {"mean_bond_A": 2.698, "shortest_bond_A": 2.426, "coordination": 10.2, "largest_shift_A": 0.17, "mean_PBEsol_born_charge_along_a_b_c_e": [2.47, 2.47, 2.71]}, "La": {"mean_bond_A": 2.661, "shortest_bond_A": 2.495, "coordination": 10.5, "largest_shift_A": 0.04, "mean_PBEsol_born_charge_along_a_b_c_e": [4.19, 4.18, 3.71]}, "Na": {"mean_bond_A": 2.672, "shortest_bond_A": 2.498, "coordination": 8.7, "largest_shift_A": 0.04, "mean_PBEsol_born_charge_along_a_b_c_e": [1.11, 1.11, 1.42]}, "Ti": {"mean_bond_A": 1.943, "shortest_bond_A": 1.833, "coordination": 5.8, "largest_shift_A": 0.21, "mean_PBEsol_born_charge_along_a_b_c_e": [6.88, 6.88, 5.7]}, "O": {"largest_shift_A": 0.3, "mean_PBEsol_born_charge_along_a_b_c_e": [-3.08, -3.08, -2.79]}}, "framework's_bonds": {"ideal": 48, "lost": 0, "new": 0}, "valence_edge": {"over_the_mean_potential_at_the_oxygen_cores_eV": 122.29, "elements'_shares": {"O": 0.98}}, "conduction_edge": {"over_the_mean_potential_at_the_oxygen_cores_eV": 124.41, "elements'_shares": {"Ti": 0.95}}}, "changes": {"from": "Ruddlesden–Popper Sr₅Ti₄O₁₃, stress-free", "1000 over the mean static permittivity": {"r²SCAN+rVV10": 4.4, "PBEsol": 2.6, "LDA": 3.2, "methods_agree_on_the_sign": "yes"}, "the permittivity between fields of ±1 MV/cm along the most polarisable axis": {"r²SCAN+rVV10": -41.0, "PBEsol": -38.0, "LDA": -33.0, "methods_agree_on_the_sign": "yes"}, "the gap, in eV": {"r²SCAN+rVV10": -0.13, "PBEsol": -0.11, "LDA": -0.14, "HSE06": -0.15, "dielectric-dependent hybrid": -0.08, "methods_agree_on_the_sign": "yes"}}, "r²SCAN+rVV10_structure": {"cell_A": [[3.874, 3.874, 0.0], [3.874, -3.874, 0.0], [-1.936, -1.937, -18.046]], "fractional_positions": {"Sr": "0.2142 0.5000 0.4284; 0.1100 0.5002 0.2197; 0.9996 0.5001 0.9991; 0.7142 0.0000 0.4284; 0.2867 0.9998 0.5736; 0.6099 0.0001 0.2195; 0.3887 0.0000 0.7775; 0.8872 0.4999 0.7746", "La": "0.4996 0.0003 0.9987", "Na": "0.7863 0.4980 0.5741", "Ti": "0.3321 0.4998 0.6645; 0.4436 0.5001 0.8871; 0.1647 0.0000 0.3294; 0.8320 0.9997 0.6644; 0.0551 0.0002 0.1099; 0.9435 0.0001 0.8868; 0.6661 0.5001 0.3321; 0.5556 0.5002 0.1109", "O": "0.0929 0.2445 0.6750; 0.0864 0.7491 0.6748; 0.1685 0.2783 0.8939; 0.2327 0.7851 0.8959; 0.2819 0.4996 0.5629; 0.3923 0.5004 0.7853; 0.4078 0.2548 0.3262; 0.5883 0.2508 0.6751; 0.3421 0.2111 0.1068; 0.6631 0.2151 0.8956; 0.2181 0.0000 0.4365; 0.7810 0.0008 0.5628; 0.1089 0.9999 0.2172; 0.8930 0.9997 0.7852; 0.0005 0.0004 0.0019; 0.4179 0.7553 0.3265; 0.5820 0.7555 0.6750; 0.2713 0.7175 0.1087; 0.7255 0.7219 0.8939; 0.9185 0.7453 0.3262; 0.9086 0.2448 0.3263; 0.7649 0.7890 0.1068; 0.8377 0.2828 0.1089; 0.7180 0.4999 0.4357; 0.6080 0.5002 0.2165; 0.5013 0.4996 0.0017"}}, "notes_on_the_results": {"doubts": ["In r²SCAN+rVV10, PBEsol and the LDA a vibration that carries a dipole is so soft that the static permittivity along a (the most polarisable axis in PBEsol) is uncertain by more than 20%.", "The cell has a polar distortion in r²SCAN+rVV10 and PBEsol but not in the LDA, so their static permittivities may lie on opposite sides of a polar instability.", "In r²SCAN+rVV10, PBEsol and the LDA the cell is polar, so its permittivity may be a frozen ferroelectric's, and far from that at room temperature.", "In PBEsol and the LDA a vibration is so flat that the space group, and the directions of any tilts or polarisation, aren't settled."]}, "run_times": ["a search with the learned potential PET-MAD (44 atoms): 293 s on 16 vCPUs (AMD EPYC).", "a search with the learned potential PET-MAD (44 atoms): 443 s on 32 vCPUs (Intel Xeon).", "PBEsol relaxation in VASP, 9 runs (44 atoms): 427 to 1,709 s each on 32 vCPUs (AMD EPYC, Intel Xeon).", "PBEsol forces on displaced atoms in VASP, 43 runs (44 atoms): 1,296 to 3,039 s each on 32 vCPUs (AMD EPYC, Intel Xeon).", "r²SCAN+rVV10 relaxation in VASP, 2 runs (44 atoms): 2,590 to 2,746 s each on 32 vCPUs (AMD EPYC).", "PBEsol permittivity and Born charges by perturbation theory in VASP, 2 runs (44 atoms): 4,155 to 10,465 s each on 32 vCPUs (AMD EPYC).", "r²SCAN+rVV10 forces on displaced atoms in VASP, 31 runs (44 atoms): 863 to 4,044 s each on 32 vCPUs (AMD EPYC, Intel Xeon).", "r²SCAN+rVV10 forces on a crystal that slides across the grid in VASP, 3 runs (44 atoms): 525 to 3,174 s each on 16 vCPUs (AMD EPYC, Intel Xeon).", "r²SCAN+rVV10 relaxation under constant forces in VASP, 4 runs (44 atoms): 2,643 to 3,570 s each on 32 vCPUs (AMD EPYC).", "r²SCAN+rVV10 levels on a fine mesh in VASP (44 atoms): 755 s on 32 vCPUs (AMD EPYC).", "PBEsol relaxation under constant forces in VASP, 5 runs (44 atoms): 692 to 1,622 s each on 32 vCPUs (AMD EPYC, Intel Xeon).", "PBEsol levels on a fine mesh in VASP, 2 runs (44 atoms): 449 to 570 s each on 32 vCPUs (AMD EPYC).", "LDA relaxation in VASP, 3 runs (44 atoms): 1,247 to 1,920 s each on 32 vCPUs (AMD EPYC).", "LDA forces on displaced atoms in VASP, 8 runs (44 atoms): 1,479 to 4,085 s each on 32 vCPUs (AMD EPYC).", "LDA permittivity and Born charges by perturbation theory in VASP (44 atoms): 5,013 s on 32 vCPUs (AMD EPYC).", "LDA relaxation under constant forces in VASP, 2 runs (44 atoms): 373 to 1,231 s each on 32 vCPUs (AMD EPYC, Intel Xeon).", "LDA levels on a fine mesh in VASP (44 atoms): 340 s on 32 vCPUs (Intel Xeon).", "HSE06 single point in VASP (44 atoms): 2,535 s on 32 vCPUs (Intel Xeon).", "dielectric-dependent hybrid single point in VASP (44 atoms): 2,474 s on 32 vCPUs (AMD EPYC)."]}